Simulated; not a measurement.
{"formula": "GeVO4", "space_group": "Cmmm", "property": "lattice thermal conductivity", "of": {"temperature_K": 300}, "method": {"name": "the phonons' Boltzmann equation with three-phonon, four-phonon and isotope scattering but none by spins, and wave-like tunnelling between branches, on forces from r²SCAN+U", "program": "The DFT code, phono3py 4.13 and FourPhonon 1.3, with our own scripts for the force constants", "known_error": "In our test of r²SCAN near 300 K on 44 crystals that are bonded in three dimensions, it lay typically 13% above single crystals' measured values and 50% above polycrystals', and one in ten was off by a factor of 2. None of those was a metal or a magnet, or held hydrogen."}, "notes": ["The crystal is taken as perfectly ordered, and any mixing of its elements on one kind of site, as in a solid solution, would usually lower the conductivity, and greatly if their masses differ widely.", "The conductivity is a mean over directions, for the perfect lattice as it is at 0 K, whether or not that survives to this temperature.", "The force constants were fitted to the forces in 76 randomly displaced supercells, with Born charges found by perturbation theory with PBEsol+U, on the crystal as relaxed in that, with a U of 2.4 eV on V.", "The forces are those of the antiferromagnetic state that was calculated, at 0 K. Heat that the spins carry is left out, and so is their scattering of phonons. That scattering would lower the lattice's part, above all where the spins are disordered. In our test at 300 K, MnF₂, MnO and MnTe, and NiO and Fe₂O₃ with a U, came out at 0.7 to 1.4 times their measured conductivities, but Cr₂O₃ at 3.4 times.", "The strongest bonds set the cubic forces' share, which says little of a loosely held atom.", "The carriers' medians are weighted by the heat that each mode carries, and that of the free path needn't be the product of the other two. These medians follow whichever modes still carry the heat, so more scattering can raise them.", "Branches are counted from the lowest at each wavevector.", "The phonons' mesh has 1,666 wavevectors, and a listed mode's share of the heat is that of all its equivalent wavevectors together. The modes nearest Γ also stand for the longer waves that the mesh misses, so their shares, and those of the lowest frequencies, depend on the mesh.", "Tunnelling between branches is in the conductivity, and is left out of the shares of the heat and of the medians.", "The grains' walls are taken to scatter every phonon. The values by axis within one grain have the bulk crystal's tunnelling.", "An element's sites are numbered in the order in which the structure lists them.", "The heat capacity and the diffusivity too are the vibrations' alone.", "Wavevectors q are in the reciprocal axes of the conventional cell.", "The remaining notes are on the crystal's structure and ground state.", "r²SCAN+U can choose the wrong magnetic order, or give one to a crystal that really has none.", "A U can give moments to a compound with one d electron that really has none, as it does the metal SrVO₃, and VO₂, whose ions really pair."], "values": {"conductivity_W_per_m_K": 29, "conductivity_by_axis_W_per_m_K": {"a": 23, "b": 26, "c": 36}, "isotopically_pure_conductivity_W_per_m_K": 29, "conductivity_in_100_nm_grains_W_per_m_K": 17, "conductivity_by_axis_within_one_100_nm_grain_W_per_m_K": {"a": 13, "b": 17, "c": 23}, "frequency_below_which_heat_is_carried_in_100_nm_grains_cm-1": {"50%": 188, "90%": 362}, "percent_of_heat_by_the_lowest_three_branches_in_100_nm_grains": 59, "lattice_thermal_diffusivity_mm2_per_s": 9.3, "isochoric_heat_capacity_MJ_per_m3_K": 3.05, "heat_carriers": {"median_free_path_nm": 37, "median_speed_km_per_s": 4.8, "median_lifetime_ps": 7.1, "percent_of_heat_capacity_that_carries_half_the_heat": 1.7}, "frequency_below_which_heat_is_carried_cm-1": {"50%": 124, "90%": 317}, "percent_of_heat_by_frequency_cm-1": {"0 to 50": 15, "50 to 100": 22, "100 to 150": 21, "150 to 200": 12, "200 to 250": 11, "250 to 300": 8, "300 to 350": 5, "350 to 400": 4, "over 400": 4}, "percent_of_heat_by_branch": {"1": 27, "2": 23, "3": 24, "4": 8, "5": 7, "6": 4, "7 to 18": 9}, "modes_that_carry_the_most_heat": [{"branch": 2, "at": "q = (0, 0, 1/17)", "equivalent_wavevectors": 2, "frequency_cm-1": 39, "speed_km_per_s": 5.7, "lifetime_ps": 190, "percent_of_heat": 3.1}, {"branch": 1, "at": "q = (0, 1/7, 1/17)", "equivalent_wavevectors": 4, "frequency_cm-1": 48, "speed_km_per_s": 5.0, "lifetime_ps": 110, "percent_of_heat": 2.7}, {"branch": 3, "at": "q = (0, 0, 1/17)", "equivalent_wavevectors": 2, "frequency_cm-1": 63, "speed_km_per_s": 9.3, "lifetime_ps": 62, "percent_of_heat": 2.7}, {"branch": 1, "at": "q = (0, 1/7, 0)", "equivalent_wavevectors": 2, "frequency_cm-1": 28, "speed_km_per_s": 3.6, "lifetime_ps": 310, "percent_of_heat": 2.5}, {"branch": 2, "at": "q = (1/7, 0, 0)", "equivalent_wavevectors": 2, "frequency_cm-1": 43, "speed_km_per_s": 5.5, "lifetime_ps": 130, "percent_of_heat": 2.4}, {"branch": 3, "at": "q = (1/7, 1/7, 1/17)", "equivalent_wavevectors": 8, "frequency_cm-1": 112, "speed_km_per_s": 8.7, "lifetime_ps": 17, "percent_of_heat": 2.2}, {"branch": 3, "at": "q = (1/7, 0, 1/17)", "equivalent_wavevectors": 4, "frequency_cm-1": 100, "speed_km_per_s": 9.4, "lifetime_ps": 22, "percent_of_heat": 1.9}, {"branch": 3, "at": "q = (1/7, 0, 0)", "equivalent_wavevectors": 2, "frequency_cm-1": 74, "speed_km_per_s": 9.6, "lifetime_ps": 27, "percent_of_heat": 1.5}], "heat_capacity_weighted_anharmonic_linewidth_percent_of_frequency": 1.3, "cubic_forces_at_classical_thermal_displacements_percent_of_harmonic": 12, "four_phonon_percent_of_heat_carrying_phonons_scattering": 4, "tunnelling_percent_of_conductivity": 1}, "structure": {"cell": {"a": 6.269, "b": 6.276, "c": 2.913}, "sites": [["Ge", "2a", 0, 0, 0], ["V", "2c", 0.5, 0, 0.5], ["O", "4g", 0.2986, 0, 0], ["O", "4j", 0, 0.1958, 0.5]], "relaxed_in": "r²SCAN+U (U = 1 eV on V)", "starting_structure": "a calculated one from the Open Quantum Materials Database"}, "ground_state": {"method": "r²SCAN+U", "program": "dft", "energy_above_hull_meV_per_atom": 6, "magnetic_order": "antiferromagnetic"}, "notes_on_the_results": {"notes": ["The conductivity would be 4% higher without four-phonon scattering, and unchanged in the relaxation-time approximation.", "Our own correction for the longest sound waves, which phono3py's mesh samples poorly, gives 12% of the conductivity.", "By the fitted force constants, the lowest optical mode at Γ is 164 cm⁻¹, with 100% of its kinetic energy on O (52% on O1 and 48% on O2); and the lowest mode of the waves that double the cell, at the zone-boundary point q = (1, 0, 0), is 90 cm⁻¹, moving the atoms mostly along b, with 52% of its kinetic energy on Ge and 43% on V.", "A separate calculation of its harmonic spectrum, by frozen waves, found no imaginary mode at its own wavevectors."]}, "run_times": {"this_property": ["Drawing of randomly displaced supercells: 2 s on 4 vCPUs (AMD EPYC).", "r²SCAN+U single point, 80 runs (spin-polarised): from 14 s (36 atoms, 12 k-points) to 91 s (60 atoms, 36 k-points) on 16 vCPUs (AMD EPYC), summing to 40 min.", "PBEsol+U single point, 5 runs (12 atoms, spin-polarised): from 5 s (72 k-points) to 12 s (7×7×7 k-mesh) on 4 vCPUs (AMD EPYC), summing to 38 s.", "PBEsol+U search for the lowest filling of the orbitals, 2 runs (12 atoms, 3×3×3 k-mesh, spin-polarised, light settings): 3 to 16 s each on 4 vCPUs (AMD EPYC).", "PBEsol+U relaxation (12 atoms, 72 k-points, spin-polarised, 5 steps): 13 s on 4 vCPUs (AMD EPYC).", "PBEsol+U single point with band energies (12 atoms, 7×7×7 k-mesh, bands at 109 k-points, spin-polarised): 9 s on 16 vCPUs (AMD EPYC).", "PBEsol+U single point with band energies (12 atoms, 7×7×7 k-mesh, bands at 54 k-points, spin-polarised): 18 s on 4 vCPUs (AMD EPYC).", "PBEsol+U DFPT permittivity and Born charges with their ground state (12 atoms, 192 k-points, 384-point k-mesh for the field's response in a reduced basis, 640-point k-mesh for the sum of the electric susceptibility, spin-polarised): 3.4 min on 16 vCPUs (AMD EPYC).", "phono3py and FourPhonon, phonon Boltzmann transport with three-phonon scattering and randomly sampled four-phonon processes, after a fit of force constants to given forces (6 atoms, 1,666 three-phonon q-points): 3.4 min on 16 vCPUs (AMD EPYC).", "Together these used 13 vCPU-hours."]}}